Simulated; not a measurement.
{"formula": "Rh4Zn3Ge", "space_group": "R-3m", "property": "electric field gradients and quadrupole couplings", "method": {"name": "r²SCAN", "program": "dft", "known_error": "In our tests on 74 crystals, 83 quadrupole couplings of various elements lay typically 10% from the measured ones, and within 25% four times in five, though small ones can be far off."}, "notes": ["The gradients are for atoms at rest. Vzz is the tensor's principal value of largest size. A coupling is the size of eQVzz/h, for the isotope's tabulated quadrupole moment Q (Stone, IAEA, INDC(NDS)-0833, 2021). A site's number counts its element's sites in the structure's order."], "caution": "Some of these results are doubtful; see the notes after them.", "values": {"sites": {"Rh1": {"Vzz_1e21_V_per_m2": -1.76, "asymmetry": 0.0}, "Rh2": {"Vzz_1e21_V_per_m2": 2.22, "asymmetry": 0.0}, "Zn1": {"Vzz_1e21_V_per_m2": 0.17, "asymmetry": 0.0, "Vzz_axis": "along c (towards a neighbouring Rh)", "isotope": "67Zn", "quadrupole_coupling_size_MHz": 0.495, "highest_NQR_line_MHz": 0.148}, "Zn2": {"Vzz_1e21_V_per_m2": 0.62, "asymmetry": 0.0, "Vzz_axis": "along c (towards a neighbouring Rh)", "isotope": "67Zn", "quadrupole_coupling_size_MHz": 1.84, "highest_NQR_line_MHz": 0.553}, "Ge": {"Vzz_1e21_V_per_m2": -2.44, "asymmetry": 0.0, "isotope": "73Ge", "quadrupole_coupling_size_MHz": 11.5, "highest_NQR_line_MHz": 1.92}}}, "structure": {"cell": {"a": 4.229, "c": 20.66}, "sites": [["Rh", "6c", 0, 0, 0.1282], ["Rh", "6c", 0, 0, 0.3789], ["Zn", "3a", 0, 0, 0], ["Zn", "6c", 0, 0, 0.2547], ["Ge", "3b", 0, 0, 0.5]], "relaxed_in": "r²SCAN", "starting_structure": "a guess, made by putting other elements into another crystal's structure, and relaxing or resizing it with learned potentials"}, "ground_state": {"method": "r²SCAN", "program": "dft", "energy_above_hull_meV_per_atom": 0, "magnetic_order": "none"}, "notes_on_the_results": {"notes": ["At Rh1, Rh2 and Ge, a coarser mesh of k-points may change the gradient by up to a quarter, or by 0.04 × 10²¹ V/m² where it is small."]}, "run_times": {"this_property": ["r²SCAN single point with electric field gradients, 2 runs (8 atoms): 9 s (2,048 k-points) and 18 s (4,000 k-points) on 16 vCPUs (AMD EPYC)."]}}